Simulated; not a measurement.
{"formula": "YAgCr2O8", "space_group": "I-4", "property": "lattice thermal conductivity", "of": {"temperature_K": 600}, "method": {"name": "the phonons' Boltzmann equation with three-phonon, four-phonon and isotope scattering, and wave-like tunnelling between branches, on forces from r²SCAN", "program": "The DFT code, phono3py 4.13 and FourPhonon 1.3, with our own scripts for the force constants", "known_error": "In our test of r²SCAN near 300 K on 7 crystals with such strongly damped phonons, it was typically a factor of 1.4 from the measured value, and mostly too low."}, "notes": ["The crystal is taken as perfectly ordered, and any mixing of its elements on one kind of site, as in a solid solution, would usually lower the conductivity, and greatly if their masses differ widely.", "The conductivity is a mean over directions, for the perfect lattice as it is at 0 K, whether or not that survives to this temperature.", "The force constants were fitted to the forces in 118 randomly displaced supercells, with Born charges found by perturbation theory with r²SCAN.", "The strongest bonds set the cubic forces' share, which says little of a loosely held atom.", "The carriers' medians are weighted by the heat that each mode carries, and that of the free path needn't be the product of the other two. These medians follow whichever modes still carry the heat, so more scattering can raise them.", "Branches are counted from the lowest at each wavevector.", "The phonons' mesh has 810 wavevectors, and a listed mode's share of the heat is that of all its equivalent wavevectors together. The modes nearest Γ also stand for the longer waves that the mesh misses, so their shares, and those of the lowest frequencies, depend on the mesh. The four-phonon rates are sampled at random, so the lifetime and share of a mode that is scattered mostly that way can be far off.", "Tunnelling between branches is in the conductivity, and is left out of the shares of the heat and of the medians.", "An element's sites are numbered in the order in which the structure lists them.", "Wavevectors q are in the reciprocal axes of the conventional cell.", "The remaining notes are on the crystal's structure and ground state.", "The gap in r²SCAN is typically 20 to 30% too narrow, by our tests."], "caution": "Some of these results are doubtful; see the notes after them.", "structure": {"cell": {"a": 5.024, "c": 11.407}, "sites": [["Ag", "2a", 0, 0, 0], ["Y", "2c", 0, 0.5, 0.25], ["Cr", "2b", 0, 0, 0.5], ["Cr", "2d", 0, 0.5, 0.75], ["O", "8g", 0.12, 0.2427, 0.4178], ["O", "8g", 0.1363, 0.7453, 0.8254]], "relaxed_in": "r²SCAN", "starting_structure": "a calculated one, made by putting other elements into a structure from the Materials Project or the Crystallography Open Database and relaxing it with the learned potential PET-OMat"}, "values": {"conductivity_W_per_m_K": 1.4, "conductivity_by_axis_W_per_m_K": {"a": 1.6, "b": 1.6, "c": 1.2}, "isotopically_pure_conductivity_W_per_m_K": 1.4, "conductivity_in_100_nm_grains_W_per_m_K": 1.4, "conductivity_by_axis_within_one_100_nm_grain_W_per_m_K": {"a": 1.5, "b": 1.5, "c": 1.1}, "frequency_below_which_heat_is_carried_in_100_nm_grains_cm-1": {"50%": 66, "90%": 416}, "percent_of_heat_by_the_lowest_three_branches_in_100_nm_grains": 58, "lattice_thermal_diffusivity_mm2_per_s": 0.46, "isochoric_heat_capacity_MJ_per_m3_K": 3.13, "heat_carriers": {"median_free_path_nm": 3.6, "median_speed_km_per_s": 2.3, "median_lifetime_ps": 1.6, "percent_of_heat_capacity_that_carries_half_the_heat": 1.2}, "frequency_below_which_heat_is_carried_cm-1": {"50%": 63, "90%": 394}, "percent_of_heat_by_frequency_cm-1": {"0 to 100": 64, "100 to 200": 19, "200 to 300": 4, "300 to 400": 4, "400 to 500": 1, "500 to 600": 0, "600 to 700": 0, "700 to 800": 0, "800 to 900": 6, "over 900": 2}, "percent_of_heat_by_branch": {"1": 22, "2": 22, "3": 18, "4": 2, "5": 3, "6": 4, "7 to 36": 29}, "modes_that_carry_the_most_heat": [{"branch": 3, "at": "q = (1/9, 0, 0)", "equivalent_wavevectors": 4, "frequency_cm-1": 42, "speed_km_per_s": 5.3, "lifetime_ps": 5.5, "percent_of_heat": 5.2}, {"branch": 3, "at": "q = (1/9, 0, 1/5)", "equivalent_wavevectors": 8, "frequency_cm-1": 51, "speed_km_per_s": 5.0, "lifetime_ps": 3.2, "percent_of_heat": 4.2}, {"branch": 2, "at": "q = (1/9, 0, 0)", "equivalent_wavevectors": 4, "frequency_cm-1": 22, "speed_km_per_s": 3.2, "lifetime_ps": 8.1, "percent_of_heat": 2.8}, {"branch": 1, "at": "q = (1/9, 0, 1/5)", "equivalent_wavevectors": 8, "frequency_cm-1": 25, "speed_km_per_s": 2.5, "lifetime_ps": 7.5, "percent_of_heat": 2.5}, {"branch": 3, "at": "q = (0, 0, 1/5)", "equivalent_wavevectors": 2, "frequency_cm-1": 31, "speed_km_per_s": 5.2, "lifetime_ps": 7.5, "percent_of_heat": 2.4}, {"branch": 2, "at": "q = (1/9, 0, 1/5)", "equivalent_wavevectors": 8, "frequency_cm-1": 28, "speed_km_per_s": 3.1, "lifetime_ps": 4.7, "percent_of_heat": 2.3}, {"branch": 1, "at": "q = (1/9, 0, 0)", "equivalent_wavevectors": 4, "frequency_cm-1": 20, "speed_km_per_s": 2.8, "lifetime_ps": 8.5, "percent_of_heat": 2.2}, {"branch": 2, "at": "q = (1/9, 1/9, 0)", "equivalent_wavevectors": 4, "frequency_cm-1": 31, "speed_km_per_s": 3.0, "lifetime_ps": 8.6, "percent_of_heat": 2.1}], "heat_capacity_weighted_anharmonic_linewidth_percent_of_frequency": 5.8, "cubic_forces_at_classical_thermal_displacements_percent_of_harmonic": 20, "four_phonon_percent_of_heat_carrying_phonons_scattering": 20, "tunnelling_percent_of_conductivity": 39}, "ground_state": {"method": "r²SCAN", "program": "dft", "energy_above_hull_meV_per_atom": 7, "magnetic_order": "none"}, "notes_on_the_results": {"notes": ["The conductivity would be 21% higher without four-phonon scattering, and unchanged in the relaxation-time approximation.", "Our own correction for the longest sound waves, which phono3py's mesh samples poorly, gives 7% of the conductivity.", "The grains' walls are taken to scatter every phonon. The conductivity in grains includes 0.56 W/(m K) of tunnelling, which was calculated again with the walls' scattering added to the modes' widths. The values by axis within one grain include tunnelling.", "Tunnelling isn't calculated again for the mean values without four-phonon scattering and with one isotope of each element, but is held at 0.56 W/(m K).", "By the fitted force constants, the lowest optical mode at Γ is 89 cm⁻¹, moving the atoms mostly perpendicular to c, with 69% of its kinetic energy on Ag, 13% on Y and 12% on O; and the lowest mode of the waves that double the cell, at the zone-boundary point q = (0, 0, 1), is 65 cm⁻¹, moving the atoms mostly perpendicular to c, with 69% of its kinetic energy on Ag, 17% on O (12% on O1) and 10% on Cr. A mode can be low because its atoms are heavy, so these shares needn't show which atom is held most loosely.", "At 600 K its phonons are strongly damped. Heat then also shifts their frequencies, which is left out, and can change the value by a third or more.", "A separate calculation of its harmonic spectrum, by frozen waves, found no imaginary mode at its own wavevectors."]}, "run_times": {"this_property": ["Drawing of randomly displaced supercells: 2 s on 4 vCPUs (Intel Xeon).", "r²SCAN single point, 96 runs: from 8 s (48 atoms, 12 k-points) to 25 s (60 atoms, 24 k-points) on 16 vCPUs (AMD EPYC), summing to 21 min.", "r²SCAN single point, 26 runs (36 atoms): from 21 s to 28 s (both of those: 18 k-points) on 4 vCPUs (AMD EPYC), summing to 11 min.", "r²SCAN DFPT permittivity and Born charges with their ground state (12 atoms, 128 k-points, further k-points of its own for the field's response): 23 s on 16 vCPUs (AMD EPYC).", "phono3py and FourPhonon, phonon Boltzmann transport with three-phonon scattering and randomly sampled four-phonon processes, after a fit of force constants to given forces (12 atoms, 810 three-phonon q-points): 2.9 min on 16 vCPUs (Intel Xeon).", "Together these used 7.1 vCPU-hours."]}}